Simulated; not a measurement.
{"formula": "Hf5Ru4Ir", "space_group": "P4/mmm", "property": "orbital make-up of the electronic states", "method": {"name": "r²SCAN, with Löwdin's projections of the states", "program": "our DFT code", "known_error": "In our tests on 61 crystals, our DFT code and VASP agreed within 0.05 eV on a centre and 1 point on a share nine times in ten, but another choice of orbitals often changes a share by 10 to 60% of itself, and typically moves a centre by 0.1 eV, or by 0.3 for an early metal's d and 0.7 for a metal's p."}, "notes": ["Our DFT code projects the states on free atoms' orbitals, made orthogonal by Löwdin's method, and our own script averages over energy, so counts and shares are approximate.", "A shell's centre is the mean energy of the middle 80% of its filled states, over all its element's atoms, and its marks are the means around their 10% and 90% points. Its count includes its share of the bonds, so a formally empty shell has one too.", "Energies are from the Fermi level, and states are counted down to −12 eV, or −17 for Hf 5d. A shell may have gaps between its marks, so its centre is a mean and needn't be a level. Weight in a distant band can pull a mark far out, and the centre too.", "Densities of states are of both spins, and are converged to about 5%, except beside narrow peaks and in dips. Those at the Fermi level are averaged over about 0.1 eV, so beside a steep edge they take in its tail.", "The rest of the states lies in shells that aren't named, such as most elements' outer s, or in no orbital, as between the atoms. Most metals' empty p shells aren't projected on, so their neighbours' counts and shares take in part of that weight.", "These states are calculated without spin–orbit coupling, which would split Hf 5d and Ir 5d."], "values": {"filled_shells": {"Hf 5d": {"electrons_per_atom": 2.9, "centre_eV": -3.43, "lower_mark_eV": -5.3, "upper_mark_eV": -1.4}, "Ru 4d": {"electrons_per_atom": 7.4, "centre_eV": -3.14, "lower_mark_eV": -4.8, "upper_mark_eV": -1.9}, "Ir 5d": {"electrons_per_atom": 7.9, "centre_eV": -3.85, "lower_mark_eV": -5.5, "upper_mark_eV": -1.9}}, "states_at_the_fermi_level_per_eV_per_atom": 0.3, "mean_states_per_eV_per_atom_in_ranges_from_the_fermi_level": {"−1.5 to 0 eV": 0.25, "−0.3 to 0 eV": 0.25, "0 to 0.3 eV": 0.48, "0 to 1.5 eV": 0.98}, "shares_at_the_fermi_level_percent": {"Hf 5d": 38, "Ru 4d": 36, "Ir 5d": 15, "the rest": 11}, "states_at_the_fermi_level_per_eV_per_atom_of_its_element": {"Hf 5d": 0.23, "Ru 4d": 0.27, "Ir 5d": 0.46}}, "structure": {"cell": {"a": 3.247, "c": 16.076}, "sites": [["Hf", "1a", 0, 0, 0], ["Hf", "2g", 0, 0, 0.1997], ["Hf", "2g", 0, 0, 0.3994], ["Ru", "2h", 0.5, 0.5, 0.1003], ["Ru", "2h", 0.5, 0.5, 0.3008], ["Ir", "1d", 0.5, 0.5, 0.5]], "relaxed_in": "r²SCAN", "starting_structure": "a calculated one from the Alexandria database"}, "ground_state": {"method": "r²SCAN", "program": "our DFT code", "energy_above_hull_meV_per_atom": 22, "magnetic_order": "none"}, "notes_on_the_results": {"notes": ["Within 1.5 eV of the Fermi level the density of states, per eV and atom and averaged over about 0.1 eV, is highest (1.38) at the upper end of that range. Within 1.5 eV of the Fermi level it is lowest (0.19) at −0.75 eV."]}, "run_times": {"this_property": ["Our DFT code, r²SCAN single point with density of states (10 atoms, 363 k-points, 1,600-point k-mesh for the density of states): 25 s on 16 vCPUs (AMD EPYC)."]}}